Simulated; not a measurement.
{"formula": "Sc2HfAuN", "space_group": "P4/mmm", "property": "Mössbauer parameters", "of": {"nucleus": "197Au"}, "method": {"name": "r²SCAN", "program": "dft", "known_error": "Those of linear gold(I) were 11 to 38% too small, and those of square-planar gold(III) up to 1.9 mm/s off, most of all where the measured one is near zero."}, "notes": ["Spin–orbit coupling is left out, which can move the gradients at and beside Hf and Au. In our tests it moved some heavy elements' by next to nothing, and Bi's in Bi₂Se₃ by over half.", "The line was fitted to shifts from −1.47 to +2.45 mm/s, so one outside that range may be further off."], "values": {"sites": {"Au": {"isomer_shift_mm_per_s": null, "quadrupole_splitting_mm_per_s": 0.18, "Vzz_1e21_V_per_m2": 1.7, "asymmetry": 0, "Vzz_axis": "along c"}}}, "structure": {"cell": {"a": 4.358, "c": 4.405}, "sites": [["Sc", "2e", 0, 0.5, 0.5], ["Hf", "1a", 0, 0, 0], ["Au", "1c", 0.5, 0.5, 0], ["N", "1b", 0, 0, 0.5]], "relaxed_in": "r²SCAN", "starting_structure": "a calculated one from the Alexandria database"}, "ground_state": {"method": "r²SCAN", "program": "dft", "energy_above_hull_meV_per_atom": 35, "magnetic_order": "none"}, "notes_on_the_results": {"notes": ["The parameters are for atoms at rest. Velocities are for the γ ray of 77.3 keV. The splitting has the sign of eQVzz, for the ground level's tabulated quadrupole moment Q of +547 mb (Stone, IAEA, INDC(NDS)-0833, 2021).", "At Au the isomer shift comes out as +4.29 mm/s.", "By Löwdin's projections in the DFT code, Au's d orbitals hold 9.48 electrons, and dxy + dx²−y² − (dxz + dyz)/2 − dz² is −0.04, with z along the axis of Vzz. These counts move charge from anions to cations, so they compare only between sites with like neighbours, and to about 0.03 electron. A positive imbalance makes Vzz more positive, but uneven p orbitals, which aren't counted, often outweigh it.", "The isomer shift is against a source in Pt, from the density at the nucleus by a straight line that is fitted to the measured shifts of 12 sites. It misses those by nearly a fifth of their range, so the shift isn't given as a value."]}, "run_times": {"this_property": ["r²SCAN single point with electric field gradients (5 atoms, 4,394 k-points): 68 s on 4 vCPUs (Intel Xeon).", "r²SCAN single point with electric field gradients on a coarser k-mesh as a check (5 atoms, 2,178 k-points): 20 s on 4 vCPUs (Intel Xeon).", "r²SCAN single point (5 atoms, 1,008 k-points): 14 s on 4 vCPUs (AMD EPYC).", "Together these used 6.8 vCPU-minutes."]}}